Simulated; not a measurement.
{"formula": "YbI2", "space_group": "P-3m1", "property": "Seebeck coefficient against doping and temperature", "of": {"carriers": "holes"}, "method": {"name": "Boltzmann equation at a constant relaxation time, on HSE06's bands with spin–orbit coupling, as our own script fitted them to its levels and r²SCAN's", "program": "The DFT code and BoltzTraP2 26.3.1", "known_error": "In our tests on 16 doped crystals with gaps under 1 eV in r²SCAN, it missed 66 measured coefficients by 20 μV/K in the median, and nine in ten by under 70."}, "notes": ["BoltzTraP2 interpolated the bands from 372 k-points that symmetry leaves distinct, and misses further points near the edges by about 1 meV.", "Each mass is that of one parabolic band with as many holes and the same conductivity or Seebeck coefficient.", "The values without an axis are for grains of all orientations side by side.", "While one sign of carrier conducts, the coefficient depends on how the relaxation time changes with energy, and not on its length. The second set of values has scattering in proportion to the density of states, which in doped crystals missed measurements by more, nearly always falling short, and sometimes had the wrong sign.", "Doping only moves the Fermi level in the static crystal's bands, which is crude at 10²¹ per cm³. Phonon drag and polarons are left out, and whether the crystal can be so doped or so heated isn't calculated.", "The remaining notes are on the crystal's structure and ground state.", "r²SCAN binds trivalent Yb too weakly, by about 0.6 eV for each Yb atom beyond its usual error, and divalent YbCl₂ by 0.4, in our tests against measurement.", "r²SCAN puts ytterbium's filled 4f states too high, so the real gap may be much wider than r²SCAN's.", "The ground state's two gaps alone don't show whether spin–orbit coupling has inverted the bands.", "With spin–orbit coupling a gap in r²SCAN+rVV10 is usually too narrow, unless the bands are inverted, so it needn't be nearer the real one than the gap without."], "caution": "Some of these results are doubtful; see the notes after them.", "values": {"net_doping_per_cm3": [1e+18, 1e+19, 1e+20, 1e+21], "seebeck_coefficient_microvolt_per_K": {"300 K": [874, 676, 477, 282], "600 K": [919, 721, 522, 323], "900 K": [933, 735, 536, 337]}, "seebeck_coefficient_with_scattering_by_density_of_states_microvolt_per_K": {"300 K": [787, 589, 391, 199], "600 K": [877, 679, 480, 282], "900 K": [907, 708, 510, 311]}, "seebeck_coefficient_by_axis_microvolt_per_K": {"a": {"300 K": [876, 677, 479, 283], "600 K": [920, 721, 523, 324], "900 K": [934, 735, 537, 337]}, "c": {"300 K": [833, 635, 437, 242], "600 K": [899, 701, 502, 304], "900 K": [921, 723, 524, 325]}}, "conductivity_over_relaxation_time_1e18_per_ohm_m_s": {"300 K": [0.00084, 0.0084, 0.083, 0.79], "600 K": [0.00036, 0.0035, 0.035, 0.34], "900 K": [0.00021, 0.0021, 0.021, 0.21]}, "conductivity_over_relaxation_time_by_axis_1e18_per_ohm_m_s": {"a": {"300 K": [0.0012, 0.012, 0.12, 1.1], "600 K": [0.00052, 0.0052, 0.051, 0.5], "900 K": [0.00031, 0.0031, 0.031, 0.3]}, "c": {"300 K": [0.0001, 0.00099, 0.0098, 0.089], "600 K": [3.3e-05, 0.00033, 0.0033, 0.032], "900 K": [1.9e-05, 0.00019, 0.0019, 0.018]}}, "fermi_level_below_the_valence_band_top_eV": {"300 K": [-0.21, -0.15, -0.09, -0.03], "600 K": [-0.48, -0.36, -0.24, -0.12], "900 K": [-0.77, -0.59, -0.41, -0.23]}, "conductivity_mass_in_electron_masses": {"300 K": [34, 34, 34, 36], "600 K": [79, 79, 80, 82], "900 K": [130, 130, 130, 130]}, "seebeck_mass_in_electron_masses": {"300 K": [19, 19, 19, 19], "600 K": [14, 14, 13, 13], "900 K": [10, 10, 10, 9.8]}, "highest_power_factor_over_relaxation_time_1e10_W_per_m_K2_s": {"300 K": 6.3, "600 K": 3.6, "900 K": 2.4}, "doping_at_that_power_factor_per_cm3": {"300 K": 1e+21, "600 K": 1e+21, "900 K": 1e+21}, "seebeck_coefficient_at_that_power_factor_microvolt_per_K": {"300 K": 282, "600 K": 323, "900 K": 337}, "gap_of_these_bands_eV": 2.43}, "structure": {"cell": {"a": 4.402, "c": 6.983}, "sites": [["Yb", "1a", 0, 0, 0], ["I", "2d", "1/3", "2/3", 0.256]], "relaxed_in": "r²SCAN+rVV10", "starting_structure": "a calculated one from the Materials Project"}, "ground_state": {"method": "r²SCAN+rVV10", "program": "dft", "energy_above_hull_meV_per_atom": 0, "magnetic_order": "none"}, "notes_on_the_results": {"notes": ["The holes are so heavy that they may hop rather than move in bands, which the calculation assumes.", "The bands are r²SCAN's, corrected by a fit to HSE06's own levels at 48 k-points. Near the edges the fit misses a point that is left out of it by about 3 meV, on average.", "The bands have a gap of 2.43 eV, against a gap of 0.37 eV in r²SCAN with spin–orbit coupling. HSE06 places f bands only roughly, so these results would be unreliable if the narrow f bands of Yb lay near a band edge, which this calculation doesn't tell.", "Within 0.3 eV of their top, the valence bands have maxima at Γ (one valley), at Γ (one valley, shared by 2 bands, 0.04 eV lower) and at H (one valley, 0.12 eV lower). Valleys with a barrier of under 15 meV between them count as one.", "The holes are so heavy that their band is probably the f band of Yb, so these values are unreliable.", "The highest power factor is sought among the dopings of 10¹⁷ to 10²¹ per cm³ that give the coefficient the carriers' own sign, and leave the Fermi level within 0.5 eV of the gap. At 300, 600 and 900 K it is still rising at one of those limits."]}, "run_times": {"this_property": ["r²SCAN single point, 2 runs (3 atoms): 5 s (100 k-points) and 6 s (450 k-points) on 4 vCPUs (AMD EPYC).", "r²SCAN single point with band energies, 3 runs (3 atoms, 240 k-points): from 4 s (bands at 22 k-points) to 8 s (bands at 142 k-points) on 4 vCPUs (AMD EPYC), summing to 16 s.", "r²SCAN+SOC single point with band energies, 3 runs (3 atoms, 240 k-points): from 14 s (bands at 3 k-points) to 29 s (bands at 54 k-points) on 4 vCPUs (Intel Xeon), summing to 62 s.", "r²SCAN+SOC single point with band energies, 2 runs (3 atoms, 240 k-points): 12 s (bands at 154 k-points) and 13 s (bands at 212 k-points) on 16 vCPUs (Intel Xeon).", "Gaussian-process model of a hybrid's correction to the bands, 3 runs: 2 s each on 4 vCPUs (AMD EPYC), summing to 6 s.", "HSE06+SOC single point with band energies, 2 runs (3 atoms, 75 k-points, light settings): 4.0 min (bands at 16 k-points) and 9.1 min (bands at 20 k-points) on 16 vCPUs.", "BoltzTraP2, band interpolation and Boltzmann transport (3 atoms, 6 bands, 372 irreducible k-points): 6 s on 4 vCPUs (AMD EPYC).", "BoltzTraP2, band interpolation and search for valleys (3 atoms, 6 bands, 372 irreducible k-points): 4 s on 4 vCPUs (AMD EPYC).", "Together these used 3.7 vCPU-hours."]}}